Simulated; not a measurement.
{"formula": "Sc3FeRh4", "space_group": "P4/mmm", "property": "Bader charges", "method": {"name": "r²SCAN, with Bader's analysis of the density", "program": "our DFT code", "known_error": "In our tests on over 100 crystals, our DFT code's and VASP's mean charges of an element differed by 0.01 e in the median, and by about 0.3 e at most, in perchlorates, where our DFT code's match a calculation with all the electrons."}, "notes": ["Sites are numbered by element in the order of the structure's list, and are given only where an element's atoms differ by 0.05 e or more.", "A Bader charge is not an oxidation state: in a salt it's usually smaller, and in an alloy it also counts how the atoms share the space.", "Our own script averages the atoms' charges, and gives any maximum of the density on a bond between two like atoms of a non-metal or metalloid to those atoms.", "Electrons between the atoms, as in an electride, count as an atom's unless the density has a maximum there.", "The remaining notes are on the crystal's structure and ground state.", "r²SCAN puts the magnetic metals Cr, Fe and Co too low in energy beside many of their compounds, so one that has been made can seem unstable, most of all where that element is among its competing phases.", "r²SCAN can give a metal moments that are too large, or that the real one lacks, and can choose the wrong order."], "structure": {"cell": {"a": 3.166, "c": 12.56}, "sites": [["Sc", "1a", 0, 0, 0], ["Sc", "2g", 0, 0, 0.2583], ["Fe", "1b", 0, 0, 0.5], ["Rh", "2h", 0.5, 0.5, 0.129], ["Rh", "2h", 0.5, 0.5, 0.3875]], "relaxed_in": "r²SCAN", "starting_structure": "a calculated one from the Alexandria database"}, "values": {"mean_charges_e": {"Sc": 1.57, "Fe": 0.63, "Rh": -1.34}, "charges_of_unlike_sites_e": {"Rh1": -1.56, "Rh2": -1.11}, "mean_basin_volumes_Å3": {"Sc": 9.9, "Fe": 11.3, "Rh": 21.2}}, "ground_state": {"method": "r²SCAN", "program": "our DFT code", "energy_above_hull_meV_per_atom": 34, "magnetic_order": "antiferromagnetic"}, "run_times": {"this_property": ["Our DFT code, r²SCAN single point with Bader charges (16 atoms, 338 k-points, spin-polarised): 62 s on 16 vCPUs (AMD EPYC)."]}}